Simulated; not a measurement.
{"formula": "Mg2GeSe4", "space_group": "Pnma", "property": "the gap in a hybrid whose exact exchange follows the crystal's screening at every distance", "method": {"name": "a range-separated dielectric-dependent hybrid, starting from the crystal as relaxed in r²SCAN", "program": "dft", "run_in": "DD-RSH-CAM with spin–orbit coupling", "in_general": "DD-RSH-CAM (Chen et al., 2018, Phys. Rev. Materials 2, 073803) has full exact exchange at short range, and at long range a share 1/ε∞, by r²SCAN. Elements beyond Ni bring spin–orbit coupling, except beside some lanthanides. Zero-point motion is omitted. On 37 semiconductors without O or Cu, at measured cells, its mean error was 0.16 eV, and plain HSE06's 0.22. Many oxides' gaps are 0.5 to 1 eV too wide. The DFT code gives the permittivity, the screening and the levels. Our own scripts fit the range, and find the band edges, taking levels between the k-mesh's points from a like hybrid of shorter range."}, "notes": ["The DFT code calculated the crystal as relaxed in r²SCAN, with no atom moved, and made its orbitals self-consistent in the dielectric-dependent hybrid DD-RSH-CAM. Here its share of exact exchange falls from 100% at short range to 16.7% at long range, and the rest is PBE's. The share is half way down when two electrons are 0.40 Å apart."], "structure": {"cell": {"a": 13.503, "b": 7.856, "c": 6.341}, "sites": [["Mg", "4a", 0, 0, 0], ["Mg", "4c", 0.2312, 0.25, 0.4968], ["Ge", "4c", 0.4116, 0.25, 0.9108], ["Se", "4c", 0.0709, 0.25, 0.748], ["Se", "4c", 0.4073, 0.25, 0.2787], ["Se", "8d", 0.168, 0.5157, 0.2458]], "relaxed_in": "r²SCAN", "starting_structure": "a calculated one from the Materials Project"}, "values": {"band_gap_by_DD-RSH-CAM_in_eV": 2.83, "excess_of_the_least_direct_gap_over_the_band_gap_by_DD-RSH-CAM_in_eV": 0.15, "electronic_permittivity_by_r²SCAN": 5.98, "inverse_range_of_the_screening_in_Å⁻¹": 1.19}, "notes_on_the_results": {"notes": ["The share at long range is the inverse of the electronic permittivity, which by perturbation theory in r²SCAN is 5.98, the mean of the principal values 5.63, 5.71 and 6.62.", "The inverse range, μ = 1.19 Å⁻¹, is fitted to the screening, as calculated at 1528 wavevectors in the random-phase approximation on r²SCAN's bands.", "Band gap in DD-RSH-CAM, with spin–orbit coupling: 2.83 eV, indirect, from Γ to a point near k = (0, 0, 0.33). The least direct gap is 2.98 eV, at Γ. Without the coupling the band gap is 2.93 eV. The change that the coupling makes was found on a coarser k-mesh. Here k is in the reciprocal axes of the conventional cell."]}, "run_times": {"this_calculation": ["r²SCAN DFPT permittivity and Born charges with their ground state (28 atoms, 24 k-points, further k-points of its own for the field's response): 1.8 min on 16 vCPUs (AMD EPYC).", "RPA@r²SCAN dielectric matrix at one q-point with its ground state (28 atoms, 2 k-points, 2,806 empty bands, 100 eV screening cutoff): 2.4 min on 16 vCPUs (AMD EPYC).", "DD-RSH-CAM single point (28 atoms, 18 k-points): 1.9 min on 32 vCPUs (AMD EPYC).", "DD-RSH-CAM single point (28 atoms, 8 k-points): 1.9 min on 16 vCPUs (AMD EPYC).", "DD-RSH-CAM's screened stand-in single point with band energies (28 atoms, 18 k-points, bands at 7 k-points): 3.9 min on 32 vCPUs (AMD EPYC).", "DD-RSH-CAM's screened stand-in single point with band energies (28 atoms, 8 k-points, bands at 6 k-points): 9.5 min on 16 vCPUs (AMD EPYC).", "r²SCAN+SOC single point with band energies (28 atoms, 12 k-points, with a search for the band edges over many further k-points): 30 s on 16 vCPUs (AMD EPYC).", "DD-RSH-CAM+SOC single point (28 atoms, 8 k-points): 50 min on 32 vCPUs (Intel Xeon).", "DD-RSH-CAM's screened stand-in+SOC single point with band energies (28 atoms, 8 k-points, bands at 1 k-point): 12 min on 32 vCPUs (AMD EPYC).", "Together these used 40 vCPU-hours."]}}